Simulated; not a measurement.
{"reaction": "YCp2H → YCp2 + H", "what": "Loss of H from bis(cyclopentadienyl)hydridoyttrium as a radical, in the gas", "ligands": {"Cp": "cyclopentadienyl"}, "about": "Each species is calculated as one uncharged molecule in vacuum, in its lowest form found, whatever its form in a real solid, liquid or vapour. Molecules are chosen to fill series, and some have never been made.", "series": ["Loss of H from MCp2H as a radical, in the gas", "Loss of X from YCp2X as a radical, in the gas", "Loss of H from YHZ2 as a radical, in the gas"], "method": {"program": "The DFT code, in Gaussian basis sets, with all electrons and scalar relativity (X2C).", "structures": "Shapes, conformers and spins were searched with the learned potential OrbMol-v2. The lowest few of each spin were then relaxed in PBE0-D3(BJ), which also gave the harmonic vibrations. That used x2c-TZVPPall on C and H, and the energies' basis on other atoms.", "energies": "Single points on those structures, each with a search for lower electronic states, in x2c-TZVPPall (quadruple zeta from K on) with added diffuse functions, and with no counterpoise correction. Open shells are unrestricted, and so is a singlet where that lowers it. Each species has the spin that is lowest in ωB97M-V, which is the main method. ωB97M(2) is a double hybrid. Its second-order term can fail badly for a partly filled d shell, above all in the first row.", "CCSD(T)": "On restricted Hartree–Fock orbitals, in x2c-TZVPPall, plus MP2's change on going to x2c-QZVPPall with added diffuse functions. Hf to Hg instead have cc-pwCVTZ-PP and cc-pwCVQZ-PP, with core potentials. The valence is correlated, with any shells just under it, and the rest is frozen. It isn't extrapolated to a complete basis.", "thermal_terms": "An ideal gas at 1 bar, of rigid rotors with PBE0-D3(BJ)'s unscaled harmonic vibrations. The entropy of modes under about 100 cm⁻¹ is damped by Grimme's formula. Only one conformer counts, so entropies and free energies of floppy molecules are rough. All the methods share these terms, and the spin–orbit shift.", "charges_and_bond_orders": "Intrinsic charges and spin populations come from the DFT code's own form of intrinsic atomic orbitals, and bond orders are Wiberg–Mayer indices in similar orbitals.", "spin_orbit_coupling": "Its shift is that of self-consistent two-component PBE0, in a triple-zeta basis with spin–orbit core potentials on heavy atoms. A light degenerate radical has its first-order lowering instead, and a free F, Cl or Br atom has its hydride's shift plus that lowering (an atom's from the DFT code's built-in PBE atom)."}, "check_against_measurements": "This reaction counts as unchecked, as the check had too few cases like it. On 30 measured transition metals' bond enthalpies (nearly all to F, Cl or methyl, and none of them to Zr or Hf), ωB97M-V is off by a mean of 18 kJ/mol (4.8%), and passes the marks that were set beforehand.", "check_of_the_search": "Of 139 random reactions that were searched again, with 2.5 times the effort and other random starts, 0 of 263 species and 2 of 32 saddles came out over 4 kJ/mol lower. The largest fall in a barrier was 41 kJ/mol (13%). The reaction enthalpies moved by a mean of 0.1 kJ/mol (0.04%). That leaves out 1 whose repeat hadn't ended.", "doubts": ["Some of these results are doubtful; see the notes after them."], "products_less_reactants": {"enthalpy_at_298_K_kJ_per_mol": {"ωB97M-V": 321.8, "PBE0-D3(BJ)": 299.1, "r²SCAN-D4": 303.3, "ωB97M(2)": 307.2, "CCSD(T)": 315.7}, "agreement": "The 5 values agree on its sign. They span 23 kJ/mol, or 7% of ωB97M-V's.", "its_parts_kJ_per_mol": {"ωB97M-V electronic energy": 330.5, "spin–orbit shift": 0.0, "PBE0-D3(BJ) zero-point energy": -12.5, "heating to 298 K": 3.8}, "PBE0-D3(BJ)_entropy_at_298_K_J_per_mol_K": 106, "ωB97M-V_Gibbs_energy_at_1_bar_kJ_per_mol": {"298 K": 290, "500 K": 268, "700 K": 245}, "D3(BJ)_dispersion's_part_of_PBE0's_value_kJ_per_mol": 2.4}, "the_broken_bond_in_PBE0-D3(BJ)": {"ligand": "H", "distances_Å": {"Y–H": 2.005}, "bond_order": 0.77, "relaxed_force_constant_N_per_m": 112, "ligand's_intrinsic_charge_e": -0.4, "ligand's_Bader_charge_e": -0.68, "electronic_energy_to_part_the_unrelaxed_fragments_kJ_per_mol": 308, "their_relaxation_afterwards_kJ_per_mol": {"the rest": 0, "the ligand": 0}}, "ceilings_on_the_rate": {"method": "A rough ceiling, as no path was searched: the equilibrium constant, times the rate at which the two products would rejoin if every collision of hard spheres 5 Å across did so, and at most kT/h. A barrier to rejoining, a change of spin or the need to line up makes the real rate lower, perhaps by powers of ten. It's the forward rate alone, in the high-pressure limit, so a small molecule at a reactor's pressure can be far slower, and a surface far faster. The rates aren't checked against measurements, and an error of 10 kJ/mol changes one 8-fold at 300 °C. The methods share their entropies, whose error can be tenfold too, and isn't in the spread.", "200 °C": {"log10_of_the_rate_per_s": {"ωB97M-V": -19.3, "PBE0-D3(BJ)": -16.8, "r²SCAN-D4": -17.3, "ωB97M(2)": -17.7, "CCSD(T)": -18.6}, "spread_across_methods_in_powers_of_ten": 2.5, "in_ωB97M-V": {"set_by": "the products' parting", "ΔH_kJ_per_mol": 323, "log10_of_the_prefactor_of_exp(−ΔH/RT)_per_s": 16.3}}, "300 °C": {"log10_of_the_rate_per_s": {"ωB97M-V": -13.1, "PBE0-D3(BJ)": -11.1, "r²SCAN-D4": -11.4, "ωB97M(2)": -11.8, "CCSD(T)": -12.6}, "spread_across_methods_in_powers_of_ten": 2.1, "in_ωB97M-V": {"set_by": "the products' parting", "ΔH_kJ_per_mol": 323, "log10_of_the_prefactor_of_exp(−ΔH/RT)_per_s": 16.3}}, "400 °C": {"log10_of_the_rate_per_s": {"ωB97M-V": -8.8, "PBE0-D3(BJ)": -7.0, "r²SCAN-D4": -7.3, "ωB97M(2)": -7.6, "CCSD(T)": -8.3}, "spread_across_methods_in_powers_of_ten": 1.8, "in_ωB97M-V": {"set_by": "the products' parting", "ΔH_kJ_per_mol": 323, "log10_of_the_prefactor_of_exp(−ΔH/RT)_per_s": 16.3}}}, "species": [{"species": "YCp2H", "name": "bis(cyclopentadienyl)hydridoyttrium", "formula": "C10H11Y", "spin": "singlet", "starts_relaxed": {"by the learned potential": 32, "by DFT, until clearly higher": 1}, "in_PBE0-D3(BJ)": {"bonds_to_the_centre": [{"ligand": "Cp", "count": 2, "binds": "by 5 of its 5 possible donor atoms", "distances_Å": {"Y–C": [2.615, 2.617, 2.62, 2.624, 2.625]}, "sum_of_those_bonds'_orders": 1.04, "ligand's_intrinsic_charge_e": -0.4}, {"ligand": "H", "count": 1, "distances_Å": {"Y–H": 2.005}, "bond_order": 0.77, "relaxed_force_constant_N_per_m": 112, "ligand's_intrinsic_charge_e": -0.4}], "angles_degrees": {"Cp–Y–Cp": [138], "Cp–Y–H": [111]}, "centre's_charge_e": {"intrinsic": 1.2, "Bader": 1.95}, "dipole_moment_D": 2.33, "highest_filled_level_eV": -6.27, "orbital_gap_eV": 4.88, "zero_point_energy_kJ_per_mol": 451.5, "entropy_at_298_K_J_per_mol_K": 434, "strongest_harmonic_infrared_bands_[cm⁻¹,km/mol]": [[114, 199], [501, 142], [797, 362], [1039, 65], [1398, 452]], "atoms_Å": "Y 0.000 0.000 0.000; C 2.267 -0.102 1.318; C 1.277 -0.571 2.210; C 0.428 0.509 2.531; C 0.889 1.646 1.834; C 2.026 1.266 1.088; H 3.062 -0.687 0.882; H 1.198 -1.576 2.600; H -0.417 0.477 3.204; H 0.462 2.637 1.885; H 2.614 1.911 0.451; C -2.435 0.916 0.296; C -2.523 -0.473 0.524; C -2.260 -1.132 -0.697; C -2.009 -0.154 -1.680; C -2.114 1.112 -1.064; H -2.599 1.691 1.030; H -2.774 -0.947 1.463; H -2.257 -2.201 -0.856; H -1.770 -0.343 -2.714; H -1.994 2.068 -1.555; H 1.070 -0.738 -1.527"}}, {"species": "YCp2", "name": "bis(cyclopentadienyl)yttrium", "formula": "C10H10Y", "spin": "doublet", "⟨S²⟩_in_ωB97M-V": 0.751, "starts_relaxed": {"by the learned potential": 32, "by DFT, until clearly higher": 3}, "in_PBE0-D3(BJ)": {"bonds_to_the_centre": [{"ligand": "Cp", "count": 2, "binds": "by 5 of its 5 possible donor atoms", "distances_Å": {"Y–C": [2.611, 2.612, 2.614, 2.622, 2.627]}, "sum_of_those_bonds'_orders": 1.11, "ligand's_intrinsic_charge_e": -0.4}], "angles_degrees": {"Cp–Y–Cp": [136]}, "centre's_charge_e": {"intrinsic": 0.79, "Bader": 1.38}, "centre's_intrinsic_spin_population": 0.97, "dipole_moment_D": 0.14, "highest_filled_level_eV": -3.43, "orbital_gap_eV": 1.95, "zero_point_energy_kJ_per_mol": 439.0, "entropy_at_298_K_J_per_mol_K": 425, "strongest_harmonic_infrared_bands_[cm⁻¹,km/mol]": [[788, 168], [795, 180], [851, 52], [1038, 49], [3229, 101]], "atoms_Å": "Y 0.000 0.000 0.000; C 0.299 0.209 -2.585; C 0.656 -1.117 -2.268; C 1.850 -1.074 -1.516; C 2.226 0.276 -1.367; C 1.263 1.071 -2.023; H -0.562 0.514 -3.163; H 0.127 -2.008 -2.573; H 2.388 -1.929 -1.133; H 3.102 0.641 -0.851; H 1.276 2.148 -2.100; C -2.515 0.608 -0.362; C -2.476 -0.087 0.864; C -1.775 0.711 1.792; C -1.385 1.902 1.142; C -1.846 1.837 -0.189; H -2.990 0.266 -1.269; H -2.919 -1.052 1.060; H -1.582 0.462 2.825; H -0.852 2.728 1.589; H -1.716 2.599 -0.943"}}, {"species": "H", "name": "hydrogen atom", "formula": "H", "smiles": "[H]", "spin": "doublet", "⟨S²⟩_in_ωB97M-V": 0.75}], "notes_on_the_results": {"doubts": ["The DFT code warned of YCp2 in CCSD(T) (large singles), so that method's value is less sure."]}, "run_times": ["search over shapes, conformers and spins, with the learned potential OrbMol-v2, 2 runs (21 to 22 atoms): 103 to 141 s each on 4 vCPUs (AMD EPYC).", "PBE0-D3(BJ) relaxations and vibrations, in the DFT code, 2 runs (21 to 22 atoms): 273 to 814 s each on 8 vCPUs (AMD EPYC).", "single points in four functionals, with PBE0's charges and bond orders, in the DFT code, 2 runs (21 to 22 atoms): 269 to 491 s each on 8 vCPUs (AMD EPYC).", "PBE0-D3(BJ) relaxations and vibrations, in the DFT code (1 atoms): 4 s on 4 vCPUs (Intel Xeon).", "single points in four functionals, with PBE0's charges and bond orders, in the DFT code (1 atoms): 7 s on 4 vCPUs (Intel Xeon).", "PBE0 single points without and with spin–orbit coupling, in the DFT code, 2 runs (21 to 22 atoms): 41 to 301 s each on 8 vCPUs (AMD EPYC).", "CCSD(T) in a triple-zeta basis, and MP2 in a quadruple-zeta one, in the DFT code, 2 runs (21 to 22 atoms): 34 to 146 s each on one H200.", "PBE0 single points without and with spin–orbit coupling, in the DFT code (1 atoms): 3 s on 4 vCPUs (AMD EPYC).", "CCSD(T) in a triple-zeta basis, and MP2 in a quadruple-zeta one, in the DFT code (1 atoms): 2 s on 4 vCPUs (AMD EPYC).", "PBE0-D3(BJ) single points of the two unrelaxed fragments, in the DFT code (21 atoms): 37 s on 8 vCPUs (AMD EPYC)."]}